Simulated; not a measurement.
{"material": "amorphous SiO₂/largely crystalline HfO₂ with an oxide layer of Ca, at 3.6×10¹⁴ cations/cm²", "family": "thinner and thicker dipole layers between amorphous silica and largely crystalline hafnia", "design": {"dopant": "Ca", "codopant": null, "share": 50, "cations": 4}, "added_cations_1e14_per_cm2": {"Ca": 3.63}, "method": "Learned potentials made this structure. NEP89 quenched the two films, and PET-MAD relaxed them, and then, with every mass set to 25 u, melted the middle of the stack at 5000 K, held it at 3200 K for 4.5 ps, cooled it to 1400 K in 9 ps and then to 100 K, and relaxed it. r²SCAN at 500 eV (PAW, Γ point, dipole correction) then relaxed it for up to 12 steps, towards 0.12 eV/Å. Atoms tagged 0 stayed where the potentials put them, and those tagged 2 moved as one body. The undoped stacks' and crystalline oxides' values were calculated beforehand in the DFT code, with the same PAW files. A threshold shift is the vacuum step of a blank, which is the same stack with a layer of HfO₂, less this stack's. The blank's layer has as many cations as this one. What HSE06 adds to the blank is taken from a blank with eight. No cell was tested for whether bonds still join the silica to the hafnia.", "check_against_measurements": "At this dose the method failed its check. With La, Al and Y, mean shifts from the blank were 0.165 V off, where predicting no shift gives 0.166, though the three came out in the measured order. From the stack with no layer, which wasn't the check's zero, they were 0.05 V off. The measured values were interpolated or scaled from other doses, and the other elements and quantities are unchecked at this one. No measured shift was compared for Ca.", "limits": "There is no silicon channel, gate metal or fixed charge, and the layer was put at the interface by hand. The potentials have no explicit long-range electrostatics. PET-MAD's energies favour large dipoles more than r²SCAN's do, so it probably exaggerates differences between layers. The slab's free faces can set its gap. The melt's height is fixed by an assumed volume for each oxide, which the added thickness mostly repeats.", "note": "This is one small glass. Its step scatters from glass to glass by 0.6 to 1.2 V, depending on the layer, so only the mean of many is a prediction. A state's shares are as the DFT code divides it among the atoms, and another division would give other shares.", "zero_of_the_shifts": "The blank only adds HfO₂ to HfO₂, which should shift nothing, yet its vacuum step lies 0.21 ± 0.05 V from that of the stack with no layer, for an unknown cause. So the zero of these shifts is unsure by about that much, and those from the blank were mostly more negative than the measured ones.", "threshold_shift_of_all_cells_V": {"mean": -0.455, "standard_error": 0.08, "cells": 128, "mean_from_the_stack_with_no_layer": -0.241}, "r2SCAN": {"vacuum_step_hafnia_less_silica_eV": -1.499, "slab_gap_eV": 3.968, "highest_filled_state_shares": {"Si": 0.04, "O": 0.94, "Hf": 0.0, "Ca": 0.03}, "lowest_empty_state_shares": {"Si": 0.0, "O": 0.4, "Hf": 0.6, "Ca": 0.0}, "threshold_shift_V": -0.078, "largest_force_left_eV_per_angstrom": 0.092, "dopants": {"Ca": {"effective_coordination_number": 4.05, "oxygen_bond_angstrom": 2.313, "share_of_its_oxygens_on_Si": 0.78, "share_of_its_oxygens_on_Hf": 0.5}}, "Si_O_Si_bridges": 41, "oxygens_on_one_Si": 14, "O_O_bonds": 0}, "structure_from_the_learned_potentials": {"cell_angstrom": [10.5, 10.5, 28.0], "elements": "Si O O O O Si O Si O O O O O O O O Si O O O O Si Si O Si Si Si Si O O O O O O O O O Si O O O Si Si O O O Si O Si Si Si Si O O Si O O O O O O O Si Si O O Si Si O Si O O O O O O O Hf O O O O O O Hf Hf Hf Hf Hf Hf Hf O O Hf Hf Hf Hf Hf Hf Hf Hf Hf Hf O O O O O Hf O O O Hf O O Hf O O O O O O O O O O O O O Hf O O Hf O O O O O Hf O O O O O Ca O O O Ca Ca Ca O", "tags": "00000110011001011111111110001000100000011011111001110100100101001111111022111212111212111222212111111221221221112122111222122212221122221112211211111111", "positions_angstrom": [[9.438, 1.567, 7.564], [3.667, 6.087, 7.724], [10.252, 8.343, 5.944], [7.912, 2.169, 7.717], [0.241, 3.894, 8.846], [0.504, 7.047, 14.912], [7.232, 0.975, 16.734], [0.986, 3.529, 7.472], [6.335, 0.138, 7.479], [6.612, 5.24, 11.58], [6.561, 2.55, 11.739], [3.45, 8.221, 9.247], [4.907, 9.695, 5.587], [3.777, 1.162, 17.039], [9.073, 8.654, 8.443], [8.514, 6.587, 12.8], [9.952, 6.611, 12.174], [3.906, 9.586, 11.901], [10.477, 5.333, 11.256], [5.392, 2.395, 15.116], [2.864, 9.809, 14.372], [6.333, 6.7, 10.874], [9.54, 2.542, 13.489], [9.744, 8.072, 15.056], [9.838, 4.798, 9.851], [6.342, 1.71, 7.834], [2.511, 9.424, 8.657], [1.383, 8.343, 6.147], [0.35, 6.215, 16.354], [2.467, 2.821, 7.595], [5.47, 8.047, 7.527], [5.261, 2.635, 7.018], [8.478, 3.671, 12.914], [9.355, 0.16, 6.784], [1.267, 4.969, 6.798], [10.402, 2.577, 6.708], [9.43, 6.233, 9.184], [3.481, 10.419, 5.999], [10.253, 1.352, 8.958], [2.149, 10.306, 10.054], [5.276, 6.404, 9.695], [2.72, 5.62, 6.477], [4.383, 3.679, 14.899], [8.495, 3.933, 10.275], [5.964, 1.954, 9.352], [5.731, 7.73, 11.994], [3.471, 8.632, 15.18], [7.583, 8.795, 6.199], [6.082, 9.27, 6.664], [5.746, 1.46, 10.832], [5.516, 9.378, 12.215], [9.019, 7.664, 9.712], [2.229, 6.995, 5.714], [4.137, 1.525, 11.058], [9.071, 9.065, 6.855], [2.196, 9.582, 5.429], [1.984, 1.121, 12.357], [1.453, 8.596, 7.753], [3.56, 4.339, 5.811], [7.489, 7.572, 10.182], [3.37, 10.364, 7.639], [0.567, 3.1, 13.271], [4.518, 7.212, 8.536], [3.714, 2.834, 6.498], [6.222, 10.424, 11.106], [9.978, 7.963, 11.033], [1.965, 2.321, 13.599], [7.547, 3.876, 11.6], [1.77, 1.662, 15.045], [3.074, 0.354, 11.377], [3.253, 3.285, 13.733], [3.457, 1.497, 5.568], [0.265, 9.848, 20.545], [3.769, 2.074, 20.753], [9.127, 6.019, 18.378], [0.199, 0.888, 16.85], [5.572, 0.718, 18.693], [7.268, 0.602, 22.134], [5.364, 3.441, 18.816], [7.264, 9.847, 20.546], [5.142, 5.002, 14.564], [3.728, 6.407, 17.132], [2.121, 3.424, 18.791], [5.516, 7.008, 22.564], [7.34, 4.919, 18.375], [3.767, 0.6, 22.132], [9.001, 2.228, 17.087], [7.264, 10.116, 18.397], [1.987, 7.429, 17.431], [2.016, 8.439, 21.029], [9.017, 3.192, 21.049], [9.015, 4.566, 22.518], [2.018, 1.752, 22.569], [8.965, 7.609, 17.032], [5.517, 8.438, 21.029], [0.196, 10.162, 18.508], [1.944, 2.114, 17.081], [5.582, 2.172, 17.18], [5.551, 7.427, 17.141], [3.77, 4.821, 18.404], [3.751, 10.206, 18.474], [7.266, 5.858, 22.144], [3.766, 5.859, 22.143], [5.449, 8.691, 18.781], [9.016, 7.007, 22.564], [5.515, 9.813, 22.496], [9.378, 1.101, 12.77], [2.014, 4.566, 22.518], [5.517, 3.19, 21.05], [3.493, 8.94, 16.851], [7.259, 6.329, 16.658], [1.946, 0.739, 18.658], [0.266, 5.858, 22.142], [3.693, 3.686, 16.519], [3.764, 4.598, 20.564], [0.267, 0.602, 22.132], [8.95, 0.784, 18.629], [4.873, 7.824, 15.142], [2.055, 7.606, 15.256], [0.265, 4.6, 20.563], [5.516, 4.566, 22.518], [7.267, 4.6, 20.563], [2.107, 8.718, 18.976], [0.267, 2.076, 20.754], [9.019, 9.811, 22.497], [2.015, 7.008, 22.562], [6.099, 9.771, 13.615], [3.766, 7.322, 20.747], [0.265, 7.321, 20.746], [9.017, 8.437, 21.029], [5.605, 5.938, 18.604], [9.048, 3.485, 18.903], [2.018, 3.19, 21.049], [9.017, 1.75, 22.571], [7.266, 7.321, 20.746], [7.268, 2.076, 20.755], [0.259, 3.43, 16.941], [7.3, 3.494, 17.02], [0.234, 4.732, 18.429], [5.519, 1.751, 22.571], [2.017, 9.813, 22.498], [1.864, 5.919, 18.716], [8.96, 8.71, 18.852], [3.762, 9.847, 20.544], [6.582, 6.535, 14.02], [7.289, 8.784, 16.87], [9.046, 2.264, 15.019], [0.61, 6.641, 13.355], [10.368, 0.435, 10.842], [7.059, 1.083, 14.286], [0.681, 10.162, 14.944], [0.344, 8.727, 17.14]]}, "structure_after_r2SCAN": {"cell_angstrom": [10.5, 10.5, 28.0], "elements": "Si O O O O Si O Si O O O O O O O O Si O O O O Si Si O Si Si Si Si O O O O O O O O O Si O O O Si Si O O O Si O Si Si Si Si O O Si O O O O O O O Si Si O O Si Si O Si O O O O O O O Hf O O O O O O Hf Hf Hf Hf Hf Hf Hf O O Hf Hf Hf Hf Hf Hf Hf Hf Hf Hf O O O O O Hf O O O Hf O O Hf O O O O O O O O O O O O O Hf O O Hf O O O O O Hf O O O O O Ca O O O Ca Ca Ca O", "tags": "00000110011001011111111110001000100000011011111001110100100101001111111022111212111212111222212111111221221221112122111222122212221122221112211211111111", "positions_angstrom": [[9.438, 1.567, 7.564], [3.667, 6.087, 7.724], [10.252, 8.343, 5.944], [7.912, 2.169, 7.717], [0.241, 3.894, 8.846], [0.482, 7.021, 14.82], [7.183, 0.962, 16.601], [0.986, 3.529, 7.472], [6.335, 0.138, 7.479], [6.591, 5.245, 11.556], [6.536, 2.553, 11.713], [3.45, 8.221, 9.247], [4.907, 9.695, 5.587], [3.725, 1.16, 16.926], [9.073, 8.654, 8.443], [8.511, 6.56, 12.724], [9.954, 6.592, 12.114], [3.887, 9.577, 11.851], [10.475, 5.303, 11.225], [5.322, 2.382, 14.998], [2.769, 9.769, 14.244], [6.331, 6.709, 10.855], [9.522, 2.543, 13.405], [9.708, 8.035, 14.935], [9.823, 4.787, 9.83], [6.342, 1.71, 7.834], [2.511, 9.424, 8.657], [1.383, 8.343, 6.147], [0.319, 6.181, 16.248], [2.467, 2.821, 7.595], [5.47, 8.047, 7.527], [5.261, 2.635, 7.018], [8.457, 3.674, 12.86], [9.355, 0.16, 6.784], [1.267, 4.969, 6.798], [10.402, 2.577, 6.708], [9.43, 6.233, 9.184], [3.481, 10.419, 5.999], [10.253, 1.352, 8.958], [2.136, 10.306, 10.033], [5.285, 6.4, 9.678], [2.72, 5.62, 6.477], [4.334, 3.68, 14.792], [8.462, 3.94, 10.231], [5.937, 1.96, 9.34], [5.732, 7.745, 11.967], [3.411, 8.611, 15.06], [7.583, 8.795, 6.199], [6.082, 9.27, 6.664], [5.719, 1.461, 10.812], [5.492, 9.385, 12.18], [9.012, 7.659, 9.701], [2.229, 6.995, 5.714], [4.118, 1.531, 11.06], [9.071, 9.065, 6.855], [2.196, 9.582, 5.429], [1.947, 1.115, 12.306], [1.453, 8.596, 7.753], [3.56, 4.339, 5.811], [7.484, 7.586, 10.167], [3.37, 10.364, 7.639], [0.536, 3.122, 13.189], [4.518, 7.212, 8.536], [3.714, 2.834, 6.498], [6.197, 10.421, 11.06], [9.981, 7.961, 11.011], [1.93, 2.337, 13.507], [7.518, 3.882, 11.557], [1.736, 1.667, 14.944], [3.052, 0.353, 11.35], [3.21, 3.308, 13.622], [3.457, 1.497, 5.568], [0.205, 9.838, 20.4], [3.709, 2.064, 20.609], [9.074, 6.014, 18.24], [0.139, 0.868, 16.72], [5.526, 0.712, 18.568], [7.208, 0.592, 21.989], [5.309, 3.434, 18.678], [7.204, 9.838, 20.402], [5.122, 4.992, 14.48], [3.684, 6.398, 17.021], [2.062, 3.42, 18.656], [5.456, 6.998, 22.42], [7.292, 4.906, 18.227], [3.707, 0.59, 21.988], [8.95, 2.214, 16.98], [7.21, 10.102, 18.254], [1.945, 7.419, 17.318], [1.956, 8.429, 20.885], [8.957, 3.182, 20.905], [8.955, 4.556, 22.374], [1.958, 1.742, 22.424], [8.912, 7.592, 16.899], [5.457, 8.428, 20.885], [0.141, 10.141, 18.366], [1.886, 2.104, 16.969], [5.533, 2.156, 17.057], [5.504, 7.412, 17.006], [3.717, 4.811, 18.269], [3.699, 10.202, 18.34], [7.206, 5.848, 21.999], [3.706, 5.849, 21.999], [5.392, 8.682, 18.637], [8.956, 6.997, 22.42], [5.455, 9.803, 22.352], [9.368, 1.104, 12.681], [1.954, 4.556, 22.374], [5.457, 3.18, 20.906], [3.433, 8.936, 16.722], [7.214, 6.306, 16.509], [1.885, 0.728, 18.528], [0.206, 5.848, 21.998], [3.627, 3.691, 16.388], [3.704, 4.588, 20.42], [0.207, 0.592, 21.988], [8.891, 0.77, 18.509], [4.822, 7.819, 15.018], [2.034, 7.557, 15.159], [0.205, 4.59, 20.418], [5.456, 4.557, 22.373], [7.207, 4.59, 20.419], [2.057, 8.718, 18.842], [0.207, 2.067, 20.609], [8.959, 9.801, 22.353], [1.955, 6.998, 22.418], [6.058, 9.81, 13.574], [3.706, 7.312, 20.603], [0.205, 7.311, 20.601], [8.957, 8.427, 20.885], [5.566, 5.931, 18.467], [8.989, 3.486, 18.759], [1.958, 3.181, 20.905], [8.957, 1.74, 22.427], [7.206, 7.311, 20.602], [7.208, 2.066, 20.61], [0.204, 3.415, 16.818], [7.245, 3.482, 16.879], [0.184, 4.734, 18.286], [5.459, 1.741, 22.427], [1.957, 9.803, 22.353], [1.812, 5.913, 18.597], [8.905, 8.698, 18.705], [3.702, 9.837, 20.4], [6.585, 6.502, 13.959], [7.24, 8.766, 16.728], [9.026, 2.245, 14.922], [0.62, 6.627, 13.27], [10.346, 0.365, 10.798], [7.023, 1.131, 14.177], [0.598, 10.181, 14.797], [0.298, 8.703, 17.009]]}, "run_times": ["melt and quench of 2 cells with the learned potential PET-MAD, 64 runs (152 atoms): 1,801 to 5,402 s each on 4 vCPUs (AMD EPYC, Intel Xeon).", "r²SCAN relaxation, 128 runs (152 atoms): 85 to 883 s each on 16 vCPUs (AMD EPYC, Intel Xeon).", "HSE06 single point, 4 runs (152 atoms): 352 to 643 s each on 16 vCPUs (AMD EPYC, Intel Xeon)."]}